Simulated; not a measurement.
{"material": "amorphous SiO₂/largely crystalline HfO₂ with an oxide layer of Th, at 3.6×10¹⁴ cations/cm²", "family": "thinner and thicker dipole layers between amorphous silica and largely crystalline hafnia", "design": {"dopant": "Th", "codopant": null, "share": 50, "cations": 4}, "added_cations_1e14_per_cm2": {"Th": 3.63}, "method": "Learned potentials made this structure. NEP89 quenched the two films, and PET-MAD relaxed them, and then, with every mass set to 25 u, melted the middle of the stack at 5000 K, held it at 3200 K for 4.5 ps, cooled it to 1400 K in 9 ps and then to 100 K, and relaxed it. r²SCAN at 500 eV (PAW, Γ point, dipole correction) then relaxed it for up to 12 steps, towards 0.12 eV/Å. Atoms tagged 0 stayed where the potentials put them, and those tagged 2 moved as one body. The undoped stacks' and crystalline oxides' values were calculated beforehand in the DFT code, with the same PAW files. A threshold shift is the vacuum step of a blank, which is the same stack with a layer of HfO₂, less this stack's. The blank's layer has as many cations as this one. What HSE06 adds to the blank is taken from a blank with eight. No cell was tested for whether bonds still join the silica to the hafnia.", "check_against_measurements": "At this dose the method failed its check. With La, Al and Y, mean shifts from the blank were 0.165 V off, where predicting no shift gives 0.166, though the three came out in the measured order. From the stack with no layer, which wasn't the check's zero, they were 0.05 V off. The measured values were interpolated or scaled from other doses, and the other elements and quantities are unchecked at this one. No measured shift was compared for Th.", "limits": "There is no silicon channel, gate metal or fixed charge, and the layer was put at the interface by hand. The potentials have no explicit long-range electrostatics. PET-MAD's energies favour large dipoles more than r²SCAN's do, so it probably exaggerates differences between layers. The slab's free faces can set its gap. The melt's height is fixed by an assumed volume for each oxide, which the added thickness mostly repeats.", "note": "This is one small glass. Its step scatters from glass to glass by 0.6 to 1.2 V, depending on the layer, so only the mean of many is a prediction. A state's shares are as the DFT code divides it among the atoms, and another division would give other shares.", "zero_of_the_shifts": "The blank only adds HfO₂ to HfO₂, which should shift nothing, yet its vacuum step lies 0.21 ± 0.05 V from that of the stack with no layer, for an unknown cause. So the zero of these shifts is unsure by about that much, and those from the blank were mostly more negative than the measured ones.", "threshold_shift_of_all_cells_V": {"mean": -0.391, "standard_error": 0.071, "cells": 128, "mean_from_the_stack_with_no_layer": -0.178}, "r2SCAN": {"vacuum_step_hafnia_less_silica_eV": -1.38, "slab_gap_eV": 0.963, "highest_filled_state_shares": {"O": 0.39, "Si": 0.0, "Hf": 0.6, "Th": 0.0}, "lowest_empty_state_shares": {"O": 0.41, "Si": 0.0, "Hf": 0.57, "Th": 0.02}, "threshold_shift_V": -0.462, "largest_force_left_eV_per_angstrom": 0.167, "dopants": {"Th": {"effective_coordination_number": 5.64, "oxygen_bond_angstrom": 2.35, "share_of_its_oxygens_on_Si": 0.62, "share_of_its_oxygens_on_Hf": 0.62}}, "Si_O_Si_bridges": 41, "oxygens_on_one_Si": 14, "O_O_bonds": 1}, "structure_from_the_learned_potentials": {"cell_angstrom": [10.5, 10.5, 28.0], "elements": "O Si O Si O O O Si Si Si Si O O O O O O O Si O O O O O O O O Si Si O O O Si Si Si Si O O O O O Si O Si Si O O Si O O O Si Si Si O O Si O O O O O O O O O O Si Si O O Si O O O Hf Hf O O O O Hf Hf O O Hf O O O Hf Hf O Hf O O O O O O Hf Hf Hf O Hf Hf O O O O O O O O O Hf Hf Hf O O O O Hf Hf O O O Hf O O Hf O Hf Hf O Hf O O O O Hf O O O O O O O O O O Th Th Th Th O O", "tags": "000111001000100001110011001000101100001100001110000111111100111110111110122111221122221221111121112222111211111111122221222222111121212122122222111111111111", "positions_angstrom": [[5.39, 8.342, 5.843], [2.246, 3.444, 5.927], [2.34, 6.485, 7.911], [3.581, 8.734, 11.007], [9.154, 5.388, 10.848], [9.646, 9.528, 15.426], [1.194, 2.421, 5.21], [0.856, 8.887, 6.426], [9.247, 5.307, 12.44], [4.861, 2.137, 6.542], [2.404, 6.354, 6.282], [0.125, 1.775, 7.535], [0.266, 6.638, 9.382], [1.341, 10.381, 5.988], [5.27, 7.155, 8.159], [6.27, 3.005, 6.554], [5.158, 4.375, 8.402], [3.628, 3.486, 10.343], [1.997, 0.898, 11.072], [5.655, 6.059, 14.383], [3.773, 2.955, 5.635], [7.704, 4.504, 8.437], [8.836, 9.9, 12.937], [4.513, 3.312, 13.029], [3.962, 6.274, 5.913], [1.108, 8.76, 8.023], [2.446, 7.938, 10.162], [6.443, 4.4, 7.406], [5.823, 9.786, 6.457], [7.312, 9.922, 5.868], [7.335, 0.297, 10.393], [1.628, 7.661, 5.687], [7.006, 5.185, 14.389], [6.511, 1.371, 11.274], [0.986, 2.712, 8.515], [5.941, 8.342, 9.014], [6.418, 5.698, 6.414], [5.719, 9.681, 8.086], [3.207, 10.345, 10.872], [0.924, 0.021, 11.979], [4.353, 1.982, 8.093], [0.433, 1.247, 6.031], [5.031, 0.62, 5.983], [8.786, 10.09, 6.421], [9.816, 10.43, 11.743], [5.058, 8.517, 10.365], [3.547, 8.046, 12.478], [1.553, 7.498, 8.925], [9.752, 8.802, 6.158], [9.444, 0.815, 5.569], [1.853, 4.984, 5.592], [3.313, 3.505, 11.927], [9.847, 5.322, 9.391], [8.356, 9.774, 14.506], [9.582, 9.561, 10.413], [2.364, 2.128, 12.165], [8.982, 2.37, 12.73], [5.918, 2.422, 10.209], [0.121, 3.906, 9.162], [8.699, 10.322, 8.036], [7.513, 8.337, 9.376], [5.523, 0.734, 12.393], [7.883, 5.81, 15.659], [8.731, 5.527, 8.173], [1.527, 1.684, 9.725], [2.088, 3.343, 7.526], [9.801, 3.786, 12.75], [8.266, 9.784, 9.49], [4.75, 3.05, 9.26], [7.698, 5.251, 12.959], [9.494, 1.759, 14.121], [5.295, 6.881, 6.557], [3.681, 9.714, 17.002], [7.887, 0.579, 22.786], [7.559, 9.329, 20.973], [4.543, 5.694, 18.728], [7.354, 0.645, 17.313], [1.001, 7.537, 19.171], [10.328, 0.584, 22.735], [5.03, 9.336, 20.777], [0.42, 5.593, 16.886], [10.075, 2.204, 18.604], [1.197, 4.079, 21.262], [2.636, 4.078, 22.788], [5.078, 7.584, 22.735], [9.033, 5.829, 22.362], [6.04, 4.012, 18.994], [7.887, 4.079, 22.79], [2.31, 2.329, 20.974], [7.201, 4.14, 17.249], [6.212, 7.499, 15.983], [9.51, 1.512, 11.466], [2.033, 4.134, 17.294], [2.329, 0.855, 15.217], [2.637, 0.578, 22.788], [9.281, 7.673, 17.805], [7.555, 8.339, 14.697], [0.915, 0.652, 19.028], [7.559, 2.331, 20.975], [3.782, 5.829, 22.363], [3.782, 9.328, 22.362], [6.447, 4.081, 21.263], [0.735, 2.319, 16.94], [10.126, 5.948, 18.655], [10.34, 9.212, 18.621], [2.309, 9.329, 20.973], [5.972, 5.947, 17.328], [6.39, 9.183, 17.292], [2.143, 4.183, 15.238], [0.694, 4.019, 19.012], [3.081, 5.891, 17.299], [3.313, 2.46, 17.106], [6.776, 3.693, 15.015], [4.155, 7.713, 18.72], [4.662, 2.39, 18.653], [1.196, 0.579, 21.262], [9.033, 2.33, 22.363], [10.328, 4.085, 22.732], [10.282, 2.336, 20.778], [8.43, 2.464, 17.413], [7.888, 7.579, 22.787], [1.197, 7.58, 21.26], [9.032, 9.329, 22.362], [2.637, 7.578, 22.786], [10.281, 9.338, 20.776], [10.281, 5.838, 20.776], [4.834, 9.606, 18.651], [7.356, 2.315, 12.462], [8.975, 0.246, 18.43], [2.735, 7.893, 16.92], [2.309, 5.828, 20.973], [2.258, 0.681, 17.254], [6.447, 7.579, 21.262], [5.936, 2.162, 16.963], [6.446, 0.579, 21.261], [10.055, 6.356, 13.338], [7.56, 5.828, 20.976], [10.328, 7.584, 22.733], [3.44, 4.042, 18.976], [3.782, 2.328, 22.364], [5.032, 2.335, 20.779], [5.077, 4.083, 22.735], [5.078, 0.581, 22.734], [5.031, 5.838, 20.778], [1.755, 7.377, 15.197], [1.193, 9.282, 17.17], [4.304, 7.722, 15.614], [2.527, 4.819, 12.384], [8.528, 4.854, 18.452], [7.302, 0.413, 15.148], [5.568, 1.864, 14.287], [1.153, 2.404, 14.415], [9.967, 7.254, 15.424], [3.292, 6.364, 13.851], [6.226, 0.657, 19.07], [3.596, 0.686, 18.969]]}, "structure_after_r2SCAN": {"cell_angstrom": [10.5, 10.5, 28.0], "elements": "O Si O Si O O O Si Si Si Si O O O O O O O Si O O O O O O O O Si Si O O O Si Si Si Si O O O O O Si O Si Si O O Si O O O Si Si Si O O Si O O O O O O O O O O Si Si O O Si O O O Hf Hf O O O O Hf Hf O O Hf O O O Hf Hf O Hf O O O O O O Hf Hf Hf O Hf Hf O O O O O O O O O Hf Hf Hf O O O O Hf Hf O O O Hf O O Hf O Hf Hf O Hf O O O O Hf O O O O O O O O O O Th Th Th Th O O", "tags": "000111001000100001110011001000101100001100001110000111111100111110111110122111221122221221111121112222111211111111122221222222111121212122122222111111111111", "positions_angstrom": [[5.39, 8.342, 5.843], [2.246, 3.444, 5.927], [2.34, 6.485, 7.911], [3.596, 8.76, 10.975], [9.028, 5.438, 10.662], [9.462, 9.805, 15.482], [1.194, 2.421, 5.21], [0.856, 8.887, 6.426], [9.157, 5.402, 12.251], [4.861, 2.137, 6.542], [2.404, 6.354, 6.282], [0.125, 1.775, 7.535], [0.259, 6.633, 9.326], [1.341, 10.381, 5.988], [5.27, 7.155, 8.159], [6.27, 3.005, 6.554], [5.158, 4.375, 8.402], [3.569, 3.576, 10.241], [2.071, 0.897, 10.994], [5.652, 6.281, 14.122], [3.773, 2.955, 5.635], [7.704, 4.504, 8.437], [8.97, 10.04, 12.871], [4.442, 3.552, 12.907], [3.962, 6.274, 5.913], [1.108, 8.76, 8.023], [2.458, 7.962, 10.128], [6.443, 4.4, 7.406], [5.823, 9.786, 6.457], [7.312, 9.922, 5.868], [7.323, 0.324, 10.384], [1.628, 7.661, 5.687], [6.933, 5.307, 14.156], [6.52, 1.435, 11.272], [0.986, 2.712, 8.515], [5.941, 8.342, 9.014], [6.418, 5.698, 6.414], [5.719, 9.681, 8.086], [3.291, 10.371, 10.758], [1.019, -0.015, 11.864], [4.353, 1.982, 8.093], [0.433, 1.247, 6.031], [5.031, 0.62, 5.983], [8.786, 10.09, 6.421], [9.916, 10.504, 11.646], [5.074, 8.499, 10.36], [3.518, 8.111, 12.432], [1.553, 7.498, 8.925], [9.752, 8.802, 6.158], [9.444, 0.815, 5.569], [1.853, 4.984, 5.592], [3.243, 3.589, 11.818], [9.839, 5.322, 9.295], [8.308, 10.011, 14.375], [9.599, 9.588, 10.366], [2.421, 2.137, 12.046], [9.053, 2.449, 12.564], [5.889, 2.451, 10.183], [0.121, 3.906, 9.162], [8.699, 10.322, 8.036], [7.514, 8.35, 9.365], [5.497, 0.878, 12.384], [7.954, 5.925, 15.326], [8.767, 5.449, 8.024], [1.574, 1.672, 9.656], [2.088, 3.343, 7.526], [9.792, 3.915, 12.579], [8.252, 9.806, 9.498], [4.732, 3.062, 9.249], [7.612, 5.3, 12.718], [9.649, 1.905, 13.955], [5.295, 6.881, 6.557], [3.812, 10.104, 16.633], [7.89, 0.913, 22.458], [7.562, 9.663, 20.645], [4.671, 6.285, 18.404], [7.42, 0.889, 17.028], [0.925, 7.886, 18.86], [10.331, 0.918, 22.408], [5.033, 9.67, 20.449], [0.453, 5.91, 16.606], [10.102, 2.562, 18.224], [1.199, 4.413, 20.934], [2.639, 4.412, 22.46], [5.08, 7.918, 22.407], [9.036, 6.163, 22.034], [6.175, 4.272, 18.71], [7.89, 4.413, 22.462], [2.312, 2.663, 20.646], [7.217, 4.331, 16.942], [6.235, 7.747, 15.688], [9.67, 1.586, 11.331], [2.166, 4.57, 17.101], [2.859, 1.458, 14.858], [2.64, 0.912, 22.46], [9.284, 7.926, 17.46], [7.601, 8.516, 14.402], [0.968, 1.021, 18.7], [7.562, 2.665, 20.647], [3.784, 6.163, 22.035], [3.785, 9.662, 22.034], [6.449, 4.415, 20.935], [0.813, 2.626, 16.586], [10.094, 6.257, 18.358], [10.348, 9.538, 18.234], [2.312, 9.663, 20.646], [5.995, 6.128, 16.914], [6.44, 9.481, 16.868], [2.238, 4.556, 15.012], [0.806, 4.351, 18.722], [3.197, 6.265, 16.829], [3.352, 2.873, 16.899], [6.578, 3.874, 14.818], [3.738, 8.12, 18.349], [4.712, 2.752, 18.403], [1.199, 0.913, 20.934], [9.036, 2.664, 22.036], [10.331, 4.419, 22.404], [10.285, 2.67, 20.45], [8.492, 2.68, 16.954], [7.89, 7.913, 22.459], [1.2, 7.914, 20.932], [9.035, 9.663, 22.034], [2.64, 7.912, 22.458], [10.284, 9.672, 20.448], [10.283, 6.172, 20.449], [5.014, 9.722, 18.357], [7.469, 2.385, 12.267], [9.031, 0.607, 18.199], [2.785, 8.323, 16.518], [2.312, 6.162, 20.645], [2.428, 1.027, 17.054], [6.449, 7.913, 20.934], [5.942, 2.374, 16.721], [6.449, 0.913, 20.933], [9.969, 6.495, 13.082], [7.562, 6.162, 20.648], [10.331, 7.918, 22.405], [3.59, 4.529, 18.681], [3.785, 2.662, 22.036], [5.034, 2.669, 20.451], [5.08, 4.417, 22.407], [5.081, 0.915, 22.406], [5.033, 6.172, 20.45], [1.708, 7.649, 14.866], [1.272, 9.71, 16.839], [4.362, 8.06, 15.268], [2.29, 4.774, 12.297], [8.692, 4.915, 18.104], [7.233, 0.66, 14.859], [5.169, 1.948, 14.33], [1.217, 2.797, 14.208], [9.954, 7.465, 15.13], [3.286, 6.38, 13.794], [6.309, 0.908, 18.772], [3.694, 0.985, 18.658]]}, "run_times": ["melt and quench of 2 cells with the learned potential PET-MAD, 64 runs (156 atoms): 2,173 to 4,870 s each on 4 vCPUs (AMD EPYC, Intel Xeon).", "r²SCAN relaxation, 128 runs (156 atoms): 116 to 802 s each on 16 vCPUs (AMD EPYC, Intel Xeon).", "HSE06 single point, 4 runs (156 atoms): 356 to 681 s each on 16 vCPUs (AMD EPYC, Intel Xeon)."]}